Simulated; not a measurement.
{"formula": "BaMg2V2O8", "space_group": "R-3", "property": "phonon spectrum", "method": {"name": "harmonic phonons by finite displacements in r²SCAN", "program": "The DFT code for the forces and phonopy 4.13 for the interpolation, with our own scripts for the force constants and sums", "known_error": "In our tests of r²SCAN on insulators without moments, the highest optical frequency at Γ, without any longitudinal shift, was typically 1.3% from the measured one (91 crystals) and the entropy at 298 K 1.2% (62), with nine in ten within about 6 and 4%, but one soft polar mode was 30% too low."}, "notes": ["The force constants are from frozen waves at 4 distinct wavevectors, on a superlattice that is at least 10 Å across.", "The LO–TO splitting is from Born charges and ε∞ found by perturbation theory with r²SCAN.", "The optical frequencies at Γ are without the shift of the longitudinal modes.", "The sums over the modes are given whether or not the crystal survives to each temperature, and leave out anharmonicity and thermal expansion.", "An instability between the calculated wavevectors could be missed, as could a weak one to a uniform strain.", "The Debye temperature is that of a Debye spectrum with the same mean frequency, and can lie far from the usual one, which rests on the sound waves.", "The dispersion's lines are in the reciprocal axes of the conventional cell, and run from Γ up to the wave that doubles the primitive cell. A point with * is interpolated, which is least sure for the lowest branches, and can make a real mode imaginary. At ζ = 0 the longitudinal modes have their shift for that direction.", "Wavevectors q are in the reciprocal axes of the conventional cell.", "The remaining notes are on the crystal's structure and ground state.", "In our tests on thirteen oxides of pentavalent V, the gap in r²SCAN was from 13% narrower than the measured one to 30% wider, and more often wider."], "caution": "The crystal's structure or ground state is in some doubt; see the notes after the results.", "structure": {"cell": {"a": 5.075, "c": 22.386}, "sites": [["Ba", "3a", 0, 0, 0], ["Mg", "6c", 0, 0, 0.1715], ["V", "6c", 0, 0, 0.4242], ["O", "6c", 0, 0, 0.3501], ["O", "18f", -0.0002, 0.3483, 0.7806]], "relaxed_in": "r²SCAN", "starting_structure": "a calculated one from the Open Quantum Materials Database"}, "values": {"has_imaginary_modes": false, "highest_frequency_cm-1": 966, "optical_frequencies_at_gamma_cm-1": [88, 88, 98, 165, 165, 181, 181, 213, 213, 219, 228, 278, 307, 307, 357, 357, 375, 375, 383, 387, 387, 401, 422, 432, 432, 436, 442, 442, 756, 756, 786, 786, 807, 852, 907, 951], "highest_longitudinal_frequency_at_gamma_cm-1": 966, "frequencies_at_zone_boundary_cm-1": {"q = (0, 0, 3/2)": [64, 64, 71, 71, 78, 96, 150, 150, 178, 178, 224, 224, 226, 229, 274, 308, 308, 350, 350, 369, 369, 384, 400, 400, 403, 424, 432, 432, 439, 439, 502, 757, 757, 786, 786, 846, 851, 952, 966], "q = (1/2, 0, 1/2)": [68, 73, 87, 112, 125, 155, 185, 189, 192, 201, 204, 206, 213, 241, 253, 269, 275, 317, 328, 350, 352, 381, 391, 394, 406, 410, 426, 427, 432, 452, 492, 784, 797, 805, 832, 833, 889, 910, 924], "q = (0, 1/2, 1)": [68, 71, 83, 133, 139, 158, 170, 180, 190, 198, 205, 205, 206, 239, 246, 283, 283, 316, 328, 348, 350, 383, 386, 402, 406, 413, 422, 431, 432, 445, 487, 783, 792, 814, 827, 840, 884, 912, 924]}, "dispersion_cm-1": {"(ζ, 0, 0)": {"ζ = 0": [0, 0, 0, 88, 98, 104, 165, 165, 181, 186, 213, 213, 219, 228, 278, 307, 349, 357, 357, 375, 375, 383, 387, 387, 401, 422, 432, 436, 442, 442, 457, 756, 786, 786, 807, 852, 887, 907, 951], "ζ = 3/4*": [56, 65, 83, 96, 103, 146, 162, 164, 185, 194, 205, 215, 227, 233, 267, 287, 288, 342, 345, 358, 359, 380, 386, 403, 410, 416, 424, 435, 444, 457, 469, 769, 788, 796, 807, 845, 868, 928, 946], "ζ = 3/2": [68, 71, 83, 133, 139, 158, 170, 180, 190, 198, 205, 205, 206, 239, 246, 283, 283, 316, 328, 348, 350, 383, 386, 402, 406, 413, 422, 431, 432, 445, 487, 783, 792, 814, 827, 840, 884, 912, 924]}, "(ζ, ζ, 0)": {"ζ = 0": [0, 0, 0, 88, 98, 104, 165, 165, 181, 186, 213, 213, 219, 228, 278, 307, 349, 357, 357, 375, 375, 383, 387, 387, 401, 422, 432, 436, 442, 442, 457, 756, 786, 786, 807, 852, 887, 907, 951], "ζ = 1/3*": [71, 78, 80, 123, 142, 151, 164, 173, 181, 189, 193, 199, 226, 236, 281, 289, 292, 306, 310, 313, 373, 385, 392, 406, 412, 414, 422, 430, 435, 456, 459, 788, 790, 822, 836, 859, 862, 906, 922], "ζ = 1/2": [68, 71, 83, 133, 139, 158, 170, 180, 190, 198, 205, 205, 206, 239, 246, 283, 283, 316, 328, 348, 350, 383, 386, 402, 406, 413, 422, 431, 432, 445, 487, 783, 792, 814, 827, 840, 884, 912, 924]}, "(0, 0, ζ)": {"ζ = 0": [0, 0, 0, 88, 88, 129, 165, 165, 181, 181, 213, 213, 219, 228, 281, 307, 307, 357, 357, 375, 375, 383, 387, 387, 402, 422, 432, 432, 442, 442, 504, 756, 756, 786, 786, 846, 852, 951, 966], "ζ = 3/4*": [37, 37, 47, 84, 84, 117, 158, 158, 179, 179, 219, 219, 223, 228, 278, 308, 308, 354, 354, 371, 371, 384, 395, 395, 402, 423, 432, 432, 441, 441, 503, 756, 756, 786, 786, 846, 852, 952, 966], "ζ = 3/2": [64, 64, 71, 71, 78, 96, 150, 150, 178, 178, 224, 224, 226, 229, 274, 308, 308, 350, 350, 369, 369, 384, 400, 400, 403, 424, 432, 432, 439, 439, 502, 757, 757, 786, 786, 846, 851, 952, 966]}}, "density_of_states": {"bin_width_cm-1": 50, "percent_of_modes": [1, 8, 5, 13, 10, 7, 7, 11, 15, 4, 0, 0, 0, 0, 0, 6, 7, 3, 5, 0]}, "mean_frequency_cm-1": 394, "mean_frequency_by_element_cm-1": {"Ba": 80, "Mg": 320, "V": 424, "O": 444}, "debye_temperature_of_the_mean_frequency_K": 755, "widest_gap_cm-1": 252, "branch_groups": [{"branches": 31, "range_cm-1": [0, 504], "kinetic_energy_percent": {"O": 58, "Mg": 19, "V": 13}}, {"branches": 6, "range_cm-1": [756, 894], "kinetic_energy_percent": {"O": 75, "V": 24}}, {"branches": 2, "range_cm-1": [904, 966], "kinetic_energy_percent": {"O": 74, "V": 25}}], "zero_point_energy_meV_per_atom": 73.2, "vibrational_free_energy_meV_per_atom": {"50 K": 73, "100 K": 71, "200 K": 63, "298 K": 47, "600 K": -37, "1000 K": -202}, "vibrational_entropy_J_per_K_mol_atoms": {"50 K": 1.3, "100 K": 4.7, "200 K": 12.4, "298 K": 18.9, "600 K": 33.4, "1000 K": 45.4}, "isochoric_heat_capacity_J_per_K_mol_atoms": {"50 K": 2.8, "100 K": 7.6, "200 K": 14.5, "298 K": 18.3, "600 K": 22.7, "1000 K": 24.0}, "isochoric_specific_heat_at_298_K_J_per_g_K": 0.572, "mean_on_site_force_constant_N_per_m": {"Ba": 64, "Mg": 163, "V": 816, "O": 247}, "rms_displacement_along_one_axis_at_298_K_Å": {"Ba": 0.102, "Mg": 0.08, "V": 0.069, "O": 0.091}, "rms_displacement_along_one_axis_at_0_K_Å": {"Ba": 0.041, "Mg": 0.051, "V": 0.037, "O": 0.059}, "rms_displacement_by_axis_at_298_K_Å": {"Ba": {"c": 0.101, "perpendicular to c": 0.102}, "Mg": {"c": 0.094, "perpendicular to c": 0.073}, "V": {"c": 0.074, "perpendicular to c": 0.066}, "O": {"c": 0.095, "perpendicular to c": 0.088}}}, "ground_state": {"method": "r²SCAN", "program": "dft", "energy_above_hull_meV_per_atom": 6, "magnetic_order": "none"}, "notes_on_the_results": {"notes": ["The zone's boundary is listed only where a wave doubles the cell. The softest mode there has 94% of its kinetic energy on Ba, and moves the atoms mostly perpendicular to c. Ba moves furthest.", "The remaining notes are on the crystal's structure and ground state.", "The crystal lies 6 meV per atom above another structure of this formula, a measured one (COD 2002354) in space group I4_1/acd."]}, "run_times": {"this_property": ["r²SCAN single point, 15 runs (13 atoms, 128 k-points): 19 to 30 s each on 4 vCPUs (AMD EPYC), summing to 6.1 min.", "r²SCAN single point, 49 runs (26 atoms, 64 k-points): 11 to 34 s each on 16 vCPUs, summing to 14 min.", "r²SCAN DFPT permittivity and Born charges with their ground state (13 atoms, 64 k-points, further k-points of its own for the field's response): 11 s on 16 vCPUs (Intel Xeon).", "phonopy, phonon spectrum and thermal properties from given force constants (13 atoms): 8 s on 4 vCPUs (AMD EPYC).", "phonopy, phonon density of states from given force constants (13 atoms): 4 s on 4 vCPUs (AMD EPYC).", "phonopy, phonon dispersion from given force constants (13 atoms): 2 s on 4 vCPUs (AMD EPYC).", "Together these used 4.2 vCPU-hours."]}}